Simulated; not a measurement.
{"formula": "C12H13N3O", "space_group": "P-1", "property": "relaxed structure and formation energy", "method": {"name": "r²SCAN+rVV10", "program": "dft", "known_error": "On molecular and organic crystals with hydrogen in our tests, none with a Hubbard U, it put 14 formation energies 0.1 eV per atom below their measured enthalpies, and made volumes 5% too small, on average. Its competing phases and elements may have used any of our builds. Put on one zero, their energies agreed within 0.13 meV per atom in nine of ten, but about one magnetic run in fifty ended in another state."}, "notes": ["The hull is built from a list of measured and predicted phases of these elements, in the same method. Most of those were relaxed by a learned potential and then loosely by DFT, which in a few left the potential's cell as it was.", "The formation energy leaves out zero-point energy, which matters with so much hydrogen, and in our tests those of compounds rich in N–H bonds lay 0.06 to 0.19 eV per atom below their measured enthalpies.", "The cohesive energy is relative to free atoms, and not to free molecules.", "An organic compound can lie far above the hull and still keep, since its bonds change only over high barriers.", "The groups are judged by their atoms' distances, and leave out bonds to metals.", "A label such as C1 counts that element's sites, in the structure's order.", "The formation energy is relative to graphite, H₂ molecules, O₂ molecules and N₂ molecules.", "Our list of phases has no other structure of this formula, so none was compared.", "In a crystal of molecules, the gap in r²SCAN+rVV10 was typically 35 to 45% narrower than by G₀W₀ in our tests."], "structure": {"cell": {"a": 6.671, "b": 9.287, "c": 9.562, "alpha": 113.83, "beta": 105.97, "gamma": 90.15}, "sites": [["C", "2i", 0.054, 0.3275, 0.0806], ["C", "2i", 0.058, 0.0287, 0.3194], ["C", "2i", 0.0442, 0.7179, 0.535], ["C", "2i", 0.0617, 0.7686, 0.0938], ["C", "2i", 0.0812, 0.857, 0.6744], ["C", "2i", 0.1315, 0.302, 0.5938], ["C", "2i", 0.199, 0.0436, 0.9133], ["C", "2i", 0.2308, 0.0457, 0.4466], ["C", "2i", 0.2668, 0.1865, 0.5854], ["C", "2i", 0.2865, 0.3066, 0.1286], ["C", "2i", 0.3787, 0.3808, 0.3097], ["C", "2i", 0.4086, 0.3812, 0.0558], ["H", "2i", 0.0381, 0.4523, 0.1091], ["H", "2i", 0.0279, 0.7097, 0.8521], ["H", "2i", 0.1645, 0.4108, 0.7028], ["H", "2i", 0.1462, 0.6262, 0.5268], ["H", "2i", 0.2943, 0.3296, 0.3651], ["H", "2i", 0.3313, 0.9535, 0.4384], ["H", "2i", 0.343, 0.331, 0.9254], ["H", "2i", 0.3724, 0.5086, 0.3561], ["H", "2i", 0.4036, 0.2058, 0.6867], ["H", "2i", 0.4019, 0.5086, 0.103], ["H", "2i", 0.4509, 0.1093, 0.1092], ["H", "2i", 0.4277, 0.6413, 0.9162], ["H", "2i", 0.4568, 0.638, 0.6573], ["O", "2i", 0.2167, 0.7334, 0.1691], ["N", "2i", 0.0199, 0.0923, 0.8359], ["N", "2i", 0.2411, 0.9059, 0.8201], ["N", "2i", 0.3021, 0.1345, 0.0681]], "relaxed_in": "r²SCAN+rVV10", "before_relaxation": {"source": "a measured one from the Crystallography Open Database", "space_group": "P-1", "cell": {"a": 6.678, "b": 9.635, "c": 9.947, "alpha": 114.79, "beta": 106.01, "gamma": 90.39}, "sites": [["C", "2i", 0.0445, 0.3161, 0.0735], ["C", "2i", 0.0533, 0.032, 0.3166], ["C", "2i", 0.0592, 0.7283, 0.5442], ["C", "2i", 0.0668, 0.7787, 0.0963], ["C", "2i", 0.0895, 0.8634, 0.6792], ["C", "2i", 0.1142, 0.2963, 0.5819], ["C", "2i", 0.2019, 0.0479, 0.9118], ["C", "2i", 0.2252, 0.0548, 0.442], ["C", "2i", 0.2535, 0.1913, 0.5753], ["C", "2i", 0.2778, 0.3057, 0.1229], ["C", "2i", 0.3668, 0.379, 0.2998], ["C", "2i", 0.3968, 0.384, 0.0576], ["H", "2i", 0.023, 0.421, 0.099], ["H", "2i", 0.03, 0.719, 0.87], ["H", "2i", 0.138, 0.39, 0.679], ["H", "2i", 0.16, 0.659, 0.539], ["H", "2i", 0.289, 0.331, 0.344], ["H", "2i", 0.321, 0.98, 0.434], ["H", "2i", 0.336, 0.335, 0.936], ["H", "2i", 0.35, 0.494, 0.344], ["H", "2i", 0.377, 0.216, 0.663], ["H", "2i", 0.382, 0.501, 0.099], ["H", "2i", 0.433, 0.121, 0.096], ["H", "2i", 0.446, 0.63, 0.915], ["H", "2i", 0.48, 0.625, 0.673], ["O", "2i", 0.2222, 0.7489, 0.1707], ["N", "2i", 0.0203, 0.0891, 0.8352], ["N", "2i", 0.2498, 0.9161, 0.8233], ["N", "2i", 0.302, 0.1405, 0.0629]]}}, "values": {"formation_energy_eV_per_atom": -0.142, "energy_above_hull_meV_per_atom": 144, "cohesive_energy_eV_per_atom": 4.97, "band_gap_eV": 3.13, "gap_is_direct": false, "least_direct_gap_eV": 3.17, "density_g_per_cm3": 1.38, "volume_Å3_per_atom": 8.91, "magnetic_order": "none", "covalent_groups_of_non_metals_per_formula_unit": {"C12H13N3O": 1}, "dimensions_of_bonding": 0, "is_polar": false, "nearest_neighbours_Å": {"H–N": 1.03, "C–H": 1.08, "C–O": 1.22, "C–N": 1.31, "C–C": 1.38}, "neighbours": {"C1": "2 H at 1.09 and 1.10 Å (108° apart) and 2 C at 1.50 and 1.53 Å (C–C–C 114°)", "C2 and C5": "2 C at 1.38 to 1.41 Å and 1 N at 1.40 Å", "C3, C6, C8 and C9": "1 H at 1.08 Å and 2 C at 1.38 to 1.40 Å (C–C–C 117 to 122°)", "C4": "1 O at 1.22 Å, 1 N at 1.39 Å and 1 C at 1.50 Å", "C7": "3 N (1 at 1.31, 1 at 1.34 and 1 at 1.40 Å)", "C10": "1 N at 1.48 Å and 3 C (1 at 1.52 and 2 at 1.53 Å)", "C11 and C12": "3 H at 1.09 Å and 1 C at 1.52 to 1.53 Å", "H1, H2, H3, H4, H5, H6, H7, H8, H9, H10, H12 and H13": "1 C at 1.08 to 1.10 Å", "H11": "1 N at 1.03 Å, facing 1 N at 2.00 Å (N–H···N 169°)", "O": "1 C at 1.22 Å", "N1": "3 C (1 at 1.39 and 2 at 1.40 Å)", "N2": "2 C at 1.31 and 1.40 Å (105° apart)", "N3": "1 H at 1.03 Å and 2 C at 1.34 and 1.48 Å (C–N–C 117°)"}, "lowest_mixture_of_other_formulas": [{"formula": "C", "share_of_atoms": 0.397}, {"formula": "NH3", "space_group": "P2_13", "share_of_atoms": 0.276, "formation_energy_eV_per_atom": -0.365, "structure_is_from": "the Materials Project"}, {"formula": "NH3·H2O", "space_group": "Pbca", "share_of_atoms": 0.241, "formation_energy_eV_per_atom": -0.675}, {"formula": "CH4", "space_group": "I-43m", "share_of_atoms": 0.086, "formation_energy_eV_per_atom": -0.258, "structure_is_from": "the Materials Project"}], "energy_above_that_mixture_meV_per_atom": 144}, "measured": ["Measured at an unlisted temperature: a = 6.678 Å, b = 9.635 Å, c = 9.947 Å, α = 114.79°, β = 106.01° and γ = 90.39° (Bird et al., Acta Crystallographica C, 1991; COD 2000255). The relaxed volume is 6.6% smaller. In the measured cell, the relaxed fractional coordinates put every atom but H within 0.15 Å of its measured place, and every H within 0.31 Å. A measured place of H is often rough, above all where it was found with X-rays, which hardly see H and put it too near the atom that it is bonded to."], "notes_on_the_results": {"notes": ["DFT reaches this structure both by itself and after a learned potential has taken the relaxation's first steps. No distortion of lower symmetry was looked for, except any that an order of spins or orbitals brings, so the crystal may be unstable against one.", "Its volume ends 7% smaller than in the measured structure from which it began. The calculation leaves out thermal and zero-point expansion.", "The strongest bonds, judged by their lengths, form separate C₁₂H₁₃ON₃ groups, and the shortest contact between those is H–N at 2.00 Å. Between atoms other than H it is N–N at 3.02 Å.", "No moments survive from a start with parallel spins.", "The band gap is indirect, from the zone-boundary point k = (0.5, 0.5, −0.5) to the zone-boundary point k = (0.5, 0, 0). The least direct gap lies at a point near k = (0.43, −0.4, 0.32). Here k is in the reciprocal axes of the conventional cell."]}, "run_times": {"relaxation_and_ground_state": ["The learned potential PET-MAD, first guess at the structure, which DFT may not use (58 atoms): 31 s on 4 vCPUs (AMD EPYC).", "r²SCAN+rVV10 single point, 2 runs (58 atoms, 24 k-points, spin-polarised): 13 to 16 s each on 16 vCPUs (AMD EPYC).", "r²SCAN+rVV10 relaxation, 5 runs (58 atoms): from 10 s (24 k-points, 2 steps) to 37 s (24 k-points, 14 steps) on 16 vCPUs (AMD EPYC), summing to 1.7 min.", "r²SCAN+rVV10 single point with band energies, 2 runs (58 atoms, 24 k-points): 18 s (bands at 86 k-points) and 23 s (bands at 84 k-points) on 16 vCPUs (AMD EPYC).", "Together these used 47 vCPU-minutes."]}}